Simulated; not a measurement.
{"formula": "YAgZn11", "space_group": "C2/m", "property": "orbital make-up of the electronic states", "method": {"name": "r²SCAN, with Löwdin's projections of the states", "program": "our DFT code", "known_error": "In our tests on 61 crystals, our DFT code and VASP agreed within 0.05 eV on a centre and 1 point on a share nine times in ten, but another choice of orbitals often changes a share by 10 to 60% of itself, and typically moves a centre by 0.1 eV, or by 0.3 for an early metal's d and 0.7 for a metal's p."}, "notes": ["Our DFT code projects the states on free atoms' orbitals, made orthogonal by Löwdin's method, and our own script averages over energy, so counts and shares are approximate.", "A shell's centre is the mean energy of the middle 80% of its filled states, over all its element's atoms, and its marks are the means around their 10% and 90% points. Its count includes its share of the bonds, so a formally empty shell has one too.", "In our tests against measurement (in arXiv:1505.05245 and arXiv:2007.11150), r²SCAN put the d states of Zn and Cd 1.6 to 3.2 eV too high.", "Energies are from the Fermi level, and states are counted down to −12 eV, or −17 for Y 4d and Zn 3d. A shell may have gaps between its marks, so its centre is a mean and needn't be a level. Weight in a distant band can pull a mark far out, and the centre too.", "Densities of states are of both spins, and are converged to about 5%, except beside narrow peaks and in dips. Those at the Fermi level are averaged over about 0.1 eV, so beside a steep edge they take in its tail.", "The d shell of Y is wide enough to take in part of the neighbours' states, so its weight in the filled states and at the Fermi level can be too high."], "caution": "Some of these results are doubtful; see the notes after them.", "values": {"filled_shells": {"Y 4d": {"electrons_per_atom": 3.0, "centre_eV": -2.0, "lower_mark_eV": -6.7, "upper_mark_eV": -0.3}, "Ag 4d": {"electrons_per_atom": 9.8, "centre_eV": -5.69, "lower_mark_eV": -7.4, "upper_mark_eV": -4.6}, "Zn 3d": {"electrons_per_atom": 10.0, "centre_eV": -7.68, "lower_mark_eV": -8.4, "upper_mark_eV": -7.1}}, "states_at_the_fermi_level_per_eV_per_atom": 0.24, "mean_states_per_eV_per_atom_in_ranges_from_the_fermi_level": {"−1.5 to 0 eV": 0.35, "−0.3 to 0 eV": 0.29, "0 to 0.3 eV": 0.21, "0 to 1.5 eV": 0.21}, "shares_at_the_fermi_level_percent": {"Y 4d": 26, "Zn 3d": 2, "Ag 4d": 1, "the rest": 71}, "states_at_the_fermi_level_per_eV_per_atom_of_its_element": {"Y 4d": 0.82, "Ag 4d": 0.039, "Zn 3d": 0.006}}, "structure": {"cell": {"a": 5.15, "b": 12.5, "c": 6.753, "beta": 112.22}, "sites": [["Y", "2a", 0, 0, 0], ["Ag", "2c", 0, 0, 0.5], ["Zn", "2d", 0, 0.5, 0.5], ["Zn", "4e", 0.25, 0.25, 0], ["Zn", "8j", 0.1015, 0.3901, 0.2149], ["Zn", "8j", 0.1814, 0.1788, 0.3525]], "relaxed_in": "r²SCAN", "starting_structure": "a calculated one from the Alexandria database"}, "ground_state": {"method": "r²SCAN", "program": "our DFT code", "energy_above_hull_meV_per_atom": 28, "magnetic_order": "none"}, "notes_on_the_results": {"notes": ["Within 1.5 eV of the Fermi level the density of states, per eV and atom and averaged over about 0.1 eV, is highest (0.39) at −0.65 eV. Within 1.5 eV of the Fermi level it is lowest (0.19) at +0.40 eV.", "The rest of the states lies in shells that aren't named, such as most elements' outer s, or in no orbital, as between the atoms. At the Fermi level it is so large that the named shells are a poor description. Most metals' empty p shells aren't projected on, so their neighbours' counts and shares take in part of that weight."]}, "run_times": {"this_property": ["Our DFT code, r²SCAN single point with density of states (13 atoms, 384 k-points, 2,475-point k-mesh for the density of states): 52 s on 16 vCPUs (AMD EPYC)."]}}